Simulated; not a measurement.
{"formula": "Sr2Pd6BP", "space_group": "R-3m", "property": "Bader charges", "method": {"name": "r²SCAN, with Bader's analysis of the density", "program": "our DFT code", "known_error": "In our tests on over 100 crystals, our DFT code's and VASP's mean charges of an element differed by 0.01 e in the median, and by about 0.3 e at most, in perchlorates, where our DFT code's match a calculation with all the electrons."}, "notes": ["A Bader charge is not an oxidation state: in a salt it's usually smaller, and in an alloy it also counts how the atoms share the space.", "Our own script averages the atoms' charges, and gives any maximum of the density on a bond between two like atoms of a non-metal or metalloid to those atoms.", "Electrons between the atoms, as in an electride, count as an atom's unless the density has a maximum there."], "values": {"mean_charges_e": {"Sr": 1.41, "Pd": -0.4, "B": 0.07, "P": -0.48}, "mean_basin_volumes_Å3": {"Sr": 17.7, "Pd": 19.9, "B": 7.0, "P": 17.5}}, "structure": {"cell": {"a": 5.955, "c": 17.533}, "sites": [["Sr", "6c", 0, 0, 0.223], ["Pd", "18h", 0.1568, 0.8432, 0.605], ["B", "3a", 0, 0, 0], ["P", "3b", 0, 0, 0.5]], "relaxed_in": "r²SCAN", "starting_structure": "a calculated one from the Alexandria database"}, "ground_state": {"method": "r²SCAN", "program": "our DFT code", "energy_above_hull_meV_per_atom": 42, "magnetic_order": "none"}, "run_times": {"this_property": ["Our DFT code, r²SCAN single point with Bader charges (10 atoms, 675 k-points): 37 s on 4 vCPUs (AMD EPYC)."]}}